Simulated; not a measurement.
{"formula": "BaPdIn4", "space_group": "Pmma", "property": "relaxed structure and formation energy", "method": {"name": "r²SCAN", "program": "dft", "known_error": "On alloys and other crystals with few anions or none in our tests, it missed measured formation enthalpies by 0.05 eV per atom and volumes by 1.5% on average. Its competing phases and elements may have used any of our builds. Put on one zero, their energies agreed within 0.13 meV per atom in nine of ten, but about one magnetic run in fifty ended in another state."}, "notes": ["A learned potential took the relaxation's first steps, and DFT finished it. No distortion of lower symmetry was looked for, except any that an order of spins or orbitals brings, so the crystal may be unstable against one.", "The hull is built from a list of measured and predicted phases of these elements, in the same method. Most of those were relaxed by a learned potential and then loosely by DFT, which in a few left the potential's cell as it was.", "In our tests the cohesive energies of 22 transition metals missed by 0.4 eV per atom on average, and a compound carries its elements' errors in proportion.", "The states at the Fermi level are averaged over about 0.1 eV.", "A label such as In1 counts that element's sites, in the structure's order.", "The formation energy is relative to bcc Ba, fcc Pd (ferromagnetic in r²SCAN, unlike the real metal; the moments lower that metal by about 10 meV per Pd atom) and tetragonal In."], "structure": {"cell": {"a": 8.628, "b": 4.449, "c": 8.313}, "sites": [["Ba", "2e", 0.25, 0, 0.4014], ["Pd", "2e", 0.25, 0, 0.8189], ["In", "2a", 0, 0, 0], ["In", "2f", 0.25, 0.5, 0.0627], ["In", "4j", 0.0659, 0.5, 0.7154]], "relaxed_in": "r²SCAN", "before_relaxation": {"source": "a calculated one from the Alexandria database", "space_group": "Pmma", "cell": {"a": 8.672, "b": 4.547, "c": 8.207}, "sites": [["Ba", "2e", 0.25, 0, 0.3935], ["Pd", "2e", 0.25, 0, 0.8113], ["In", "2a", 0, 0, 0], ["In", "2f", 0.25, 0.5, 0.0591], ["In", "4j", 0.0647, 0.5, 0.7072]]}}, "values": {"formation_energy_eV_per_atom": -0.539, "energy_above_hull_meV_per_atom": 45, "cohesive_energy_eV_per_atom": 3.16, "band_gap_eV": 0.0, "states_at_fermi_level_per_eV_per_atom": 0.32, "unenhanced_sommerfeld_coefficient_mJ_per_K2_per_mol_of_atoms": 0.75, "density_g_per_cm3": 7.32, "volume_Å3_per_atom": 26.6, "magnetic_order": "none", "dimensions_of_bonding": 3, "is_polar": false, "nearest_neighbours_Å": {"Pd–In": 2.63, "Ba–Pd": 3.47}, "neighbours": {"Ba": "1 Pd at 3.47 Å and 12 In at 3.59 to 3.97 Å", "Pd": "8 In (2 at 2.63, 4 at 2.87 and 2 at 3.01 Å) and 1 Ba at 3.47 Å", "In1": "2 Pd at 2.63 Å (180° apart), 8 In (4 at 3.14 and 4 at 3.30 Å) and 2 Ba at 3.97 Å", "In2": "2 Pd at 3.01 Å, 8 In (4 at 3.14 and 4 at 3.29 Å) and 2 Ba at 3.59 Å [distorted cuboctahedron]", "In3": "2 Pd at 2.87 Å (102° apart), 5 In (1 at 3.18, 2 at 3.29 and 2 at 3.30 Å) and 4 Ba (2 at 3.65 and 2 at 3.78 Å) [1 more In at 3.76 Å]"}, "lowest_mixture_of_other_formulas": [{"formula": "BaPd2In5", "space_group": "Immm", "share_of_atoms": 0.667, "formation_energy_eV_per_atom": -0.594, "structure_is_from": "Alexandria"}, {"formula": "BaIn4", "space_group": "I4/mmm", "share_of_atoms": 0.208, "formation_energy_eV_per_atom": -0.513, "structure_is_from": "the Materials Project"}, {"formula": "BaIn2", "space_group": "Imma", "share_of_atoms": 0.125, "formation_energy_eV_per_atom": -0.655, "structure_is_from": "the Materials Project"}], "energy_above_that_mixture_meV_per_atom": 45}, "notes_on_the_results": {"notes": ["Another structure of this formula, one built by analogy with a form of SrPdIn₄, in space group Cmcm, lies 17 meV per atom below the crystal. That structure has a formation energy of −0.556 eV per atom and 26.1 Å³ per atom, and is listed with 12 atoms in its primitive cell. On its own mesh of k-points, that structure's gap is zero in r²SCAN.", "No moments survive from a start with parallel spins."]}, "run_times": {"relaxation_and_ground_state": ["The learned potential PET-MAD, first guess at the structure, which DFT may not use (12 atoms): 15 s on 4 vCPUs (AMD EPYC).", "r²SCAN single point, 3 runs (12 atoms): from 20 s (108 k-points, light settings) to 36 s (108 k-points, spin-polarised, light settings) on 4 vCPUs (Intel Xeon), summing to 84 s.", "r²SCAN single point (12 atoms, 270 k-points): 13 s on 16 vCPUs (Intel Xeon).", "r²SCAN relaxation, 2 runs (12 atoms, 6 steps): 16 s (270 k-points) and 37 s (144 k-points) on 16 vCPUs.", "r²SCAN single point with band energies (12 atoms, 160 k-points, bands at 156 k-points): 29 s on 16 vCPUs (Intel Xeon).", "Together these used 32 vCPU-minutes."]}}